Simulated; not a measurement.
{"formula": "AgInS2", "space_group": "R-3m", "property": "lattice thermal conductivity", "of": {"temperature_K": 300}, "method": {"name": "the phonons' Boltzmann equation with three-phonon, four-phonon and isotope scattering, and wave-like tunnelling between branches, on forces from r²SCAN", "program": "The DFT code, phono3py 4.13 and FourPhonon 1.3, with our own scripts for the force constants", "known_error": "In our tests near 300 K, some in PBEsol, crystals that were too anharmonic for this method or had imaginary modes came out at 0.3 to 4 times the measured value."}, "notes": ["Wavevectors q are in the reciprocal axes of the conventional cell.", "The remaining notes are on the crystal's structure and ground state.", "The measured crystal that matches it was made under high pressure, and may be only metastable at normal pressure.", "A real form can lie above another if it is made at high pressure or temperature. DFT can also misrank two forms, as r²SCAN puts rutile above anatase, and hcp Co above bcc.", "r²SCAN puts Cu's and Ag's filled d levels too high, so such a compound's gap is typically 0.6 to 1.1 eV too narrow, and can close."], "caution": "Some of these results are doubtful; see the notes after them.", "structure": {"cell": {"a": 3.787, "c": 19.266}, "sites": [["Ag", "3a", 0, 0, 0], ["In", "3b", 0, 0, 0.5], ["S", "6c", 0, 0, 0.2442]], "relaxed_in": "r²SCAN", "starting_structure": "a calculated one from the Materials Project"}, "values": {"conductivity_W_per_m_K": null}, "ground_state": {"method": "r²SCAN", "program": "dft", "energy_above_hull_meV_per_atom": 44, "magnetic_order": "none"}, "notes_on_the_results": {"notes": ["The conductivity isn't settled, since at 300 K the calculated widths of its phonons are on average 8.4% of their frequencies, and we trust this perturbation theory only up to 8%. The fitted force constants give no imaginary phonon.", "The solution itself came to 1.22 W/(m K), as a mean over directions. That and the figures below may be far off, and count as no values. In our tests, crystals that were too anharmonic mostly came out at 0.4 to 0.9 times their measured conductivities, but CuI at 4 times. The force constants were fitted to the forces in 108 randomly displaced supercells, with Born charges found by perturbation theory with r²SCAN.", "By direction, the solution came to 1.41 W/(m K) in the plane of a and b, and 0.83 along c.", "The heat capacity is 1.97 MJ/(m³ K). In displacements as large as classical thermal motion's, the cubic forces are 27% of the harmonic ones. The strongest bonds set that figure, which says little of a loosely held atom. Over all the modes, most of which carry little heat, the phonons' widths are on average 8.4% of their frequencies. Four-phonon collisions make 19% of the scattering of those that carry the heat.", "Half of the heat is carried by phonons below 88 cm⁻¹, and nine tenths below 200, in a spectrum that reaches 294. Half is carried by free paths of over 1.4 nm, in modes that hold 10% of the heat capacity. Half is carried by phonons that are faster than 2.2 km/s, and half by those that live longer than 0.91 ps. These medians follow whichever modes still carry the heat, so more scattering can raise them.", "By frequency, in steps of 25 cm⁻¹ from zero, the shares of the heat are 16, 19, 10, 9, 7, 7, 10, 12 and 6%, with 5% above 225. By branch, counted from the lowest at each wavevector, the first 6 carry 10, 17, 15, 4, 10 and 7%, and the other 6 together 36%.", "These are the 8 modes with the largest shares of the heat on this mesh of 3,969 wavevectors, each with its number of equivalent wavevectors, its frequency, speed and lifetime, and their joint share: branch 3 at q = (1/21, 0, 0), ×6, 22 cm⁻¹, 4.5 km/s, 17 ps, 4.5%; branch 2 at q = (1/21, 0, 0), ×6, 12 cm⁻¹, 2.3 km/s, 38 ps, 2.8%; branch 3 at q = (0, 0, 1/3), ×2, 24 cm⁻¹, 4.1 km/s, 13 ps, 1.4%; branch 2 at q = (0, 1/21, 1/3), ×6, 17 cm⁻¹, 2.1 km/s, 22 ps, 1.3%; branch 2 at q = (1/21, 0, 1/3), ×6, 17 cm⁻¹, 2.2 km/s, 18 ps, 1.1%; branch 3 at q = (1/21, 1/21, 0), ×6, 37 cm⁻¹, 3.7 km/s, 6.5 ps, 1.0%; branch 3 at q = (0, 1/21, 1/3), ×6, 30 cm⁻¹, 3.8 km/s, 4.8 ps, 1.0%; branch 3 at q = (1/21, 0, 1/3), ×6, 31 cm⁻¹, 4.1 km/s, 3.9 ps, 0.9%. The modes nearest Γ also stand for the longer waves that the mesh misses, so their shares, and those of the lowest frequencies, depend on the mesh. The four-phonon rates are sampled at random, so the lifetime and share of a mode that is scattered mostly that way can be far off.", "It would be 22% higher without four-phonon scattering, the same with one isotope of each element, and 1% lower by relaxation times, which treat every collision as resisting the flow. Tunnelling between modes gives 22% of it, or 0.27 W/(m K), which is left out of the shares of the heat above. Tunnelling isn't calculated again for any figure in grains, with one isotope or without four-phonon scattering. Our own correction for the longest sound waves, which phono3py's mesh samples poorly, gives 4% of the conductivity. In grains of 100 nm, whose walls scatter every phonon, it is 1.14 W/(m K), or 93% as much.", "At 300 K its phonons are strongly damped. Heat then also shifts their frequencies, which is left out, and can change the value by a third or more.", "A separate calculation of its harmonic spectrum, by frozen waves, found no imaginary mode at its own wavevectors.", "The remaining notes are on the crystal's structure and ground state.", "The crystal lies 44 meV per atom above another structure of this formula, a measured one (COD 1509402) in space group I-42d."]}, "run_times": {"this_property": ["Drawing of randomly displaced supercells: 1 s on 4 vCPUs (AMD EPYC).", "r²SCAN single point, 110 runs: from 6 s (16 atoms, 4×4×4 k-mesh) to 40 s (32 atoms, 90 k-points) on 16 vCPUs (AMD EPYC), summing to 27 min.", "r²SCAN single point, 2 runs (16 atoms, 49 k-points): 16 to 17 s each on 4 vCPUs (AMD EPYC).", "r²SCAN DFPT permittivity and Born charges with their ground state (4 atoms, 500 k-points, 2,916-point k-mesh for the density and further k-points of its own for the field's response): 25 s on 16 vCPUs (AMD EPYC).", "phono3py and FourPhonon, phonon Boltzmann transport with three-phonon scattering and randomly sampled four-phonon processes, after a fit of force constants to given forces (4 atoms, 3,969 three-phonon q-points): 5.1 min on 16 vCPUs (AMD EPYC).", "Together these used 8.6 vCPU-hours."]}}